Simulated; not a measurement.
{"formula": "W2CrB2", "space_group": "P4/mbm", "property": "altermagnetism and spin splitting", "method": {"name": "r²SCAN", "program": "dft", "known_error": "Its classing of a given order agreed with a second analysis for all 137 antiferromagnets in our tests, so it is as sure as the calculated order and structure."}, "notes": ["In the calculated order, spins are opposed in half of the Cr–Cr pairs at 3.12 Å and in all at 4.11 Å. The real crystal's pattern can be another.", "The values leave out spin–orbit coupling.", "The remaining notes are on the crystal's structure and ground state.", "r²SCAN can give a metal moments that are too large, or that the real one lacks, and can choose the wrong order."], "values": {"is_altermagnet": false, "largest_spin_moment_within_a_sphere_μB": 0.6}, "structure": {"cell": {"a": 5.812, "c": 3.123}, "sites": [["W", "4g", 0.1768, 0.6768, 0], ["Cr", "2b", 0, 0, 0.5], ["B", "4h", 0.3848, 0.8848, 0.5]], "relaxed_in": "r²SCAN", "starting_structure": "a calculated one, made by putting other elements into a structure from the Materials Project or the Crystallography Open Database and relaxing it with the learned potential PET-OMat"}, "ground_state": {"method": "r²SCAN", "program": "dft", "energy_above_hull_meV_per_atom": 0, "magnetic_order": "antiferromagnetic"}, "notes_on_the_results": {"notes": ["It isn't an altermagnet, since a translation takes one spin's atoms to the other's, which makes the two spins' bands the same at every k-point. None of the orders that were searched is one."]}}